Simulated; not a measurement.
{"formula": "Na2Mn2Fe(PO4)3", "space_group": "C2", "property": "Bader charges", "method": {"name": "r²SCAN+U (U = 1.7 eV on Mn and 2.5 eV on Fe), with Bader's analysis of the density", "program": "our DFT code", "known_error": "In our tests on over 100 crystals, our DFT code's and VASP's mean charges of an element differed by 0.01 e in the median, and by about 0.3 e at most, in perchlorates, where our DFT code's match a calculation with all the electrons."}, "notes": ["Sites are numbered by element in the order of the structure's list, and are given only where an element's atoms differ by 0.05 e or more.", "A Bader charge is not an oxidation state: in a salt it's usually smaller, and in an alloy it also counts how the atoms share the space.", "Our own script averages the atoms' charges, and gives any maximum of the density on a bond between two like atoms of a non-metal or metalloid to those atoms.", "The remaining notes are on the crystal's structure and ground state.", "In our tests on oxides, the gap in r²SCAN with a U missed measured ones by 0.5 eV on average, and was about as often too wide as too narrow.", "r²SCAN+U can choose the wrong magnetic order, or give one to a crystal that really has none."], "values": {"mean_charges_e": {"Na": 0.9, "Mn": 1.61, "Fe": 2.01, "P": 3.87, "O": -1.55}, "charges_of_unlike_sites_e": {"O1": -1.57, "O2": -1.53, "O3": -1.57, "O4": -1.51, "O5": -1.57, "O6": -1.58, "O7": -1.57, "O8": -1.58, "O9": -1.52, "O10": -1.53, "O11": -1.54, "O12": -1.54}, "mean_basin_volumes_Å3": {"Na": 8.6, "Mn": 10.1, "Fe": 7.9, "P": 2.8, "O": 14.3}}, "structure": {"cell": {"a": 11.999, "b": 12.61, "c": 6.527, "beta": 114.4}, "sites": [["Na", "2a", 0, 0, 0], ["Na", "2b", 0, 0.0463, 0.5], ["Na", "4c", 0, 0.5141, 0.2493], ["Mn", "2a", 0, 0.2832, 0], ["Mn", "2b", 0, 0.7423, 0.5], ["Mn", "4c", 0.2205, 0.1668, 0.8928], ["Fe", "4c", 0.2222, 0.8544, 0.3842], ["P", "2a", 0, 0.7288, 0], ["P", "2b", 0, 0.3023, 0.5], ["P", "4c", 0.2339, 0.9038, 0.8744], ["P", "4c", 0.2354, 0.1205, 0.3794], ["O", "4c", 0.0387, 0.2325, 0.711], ["O", "4c", 0.0487, 0.8019, 0.2135], ["O", "4c", 0.0945, 0.6559, 0.9758], ["O", "4c", 0.102, 0.3782, 0.5033], ["O", "4c", 0.1298, 0.6108, 0.5767], ["O", "4c", 0.1305, 0.4179, 0.0746], ["O", "4c", 0.1549, 0.1699, 0.1488], ["O", "4c", 0.1618, 0.0074, 0.8454], ["O", "4c", 0.1705, 0.8408, 0.6479], ["O", "4c", 0.178, 0.0092, 0.3787], ["O", "4c", 0.2227, 0.8406, 0.0684], ["O", "4c", 0.2251, 0.1913, 0.5649]], "relaxed_in": "r²SCAN+U (U = 1.7 eV on Mn and 2.5 eV on Fe)", "starting_structure": "a calculated one from the Materials Project"}, "ground_state": {"method": "r²SCAN+U", "program": "our DFT code", "energy_above_hull_meV_per_atom": 4, "magnetic_order": "ferrimagnetic"}, "run_times": {"this_property": ["Our DFT code, r²SCAN+U single point with Bader charges (40 atoms, 90 k-points, spin-polarised): 2.8 min on 16 vCPUs (Intel Xeon)."]}}